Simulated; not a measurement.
{"material": "amorphous SiO₂/largely crystalline HfO₂ with an oxide layer of 75% Yb and 25% Ti", "family": "dipole layers between amorphous silica and largely crystalline hafnia", "design": {"dopant": "Ti", "codopant": "Yb", "share": 75}, "added_cations_1e14_per_cm2": {"Ti": 1.81, "Yb": 5.44}, "method": "Learned potentials made this structure. NEP89 quenched the two films, and PET-MAD relaxed them, and then, with every mass set to 25 u, melted the middle of the stack at 5000 K, held it at 3200 K for 4.5 ps, cooled it to 1400 K in 9 ps and then to 100 K, and relaxed it. r²SCAN in VASP at 420 eV (PAW, Γ point, dipole correction) then relaxed it for up to 12 steps, towards 0.12 eV/Å. Atoms tagged 0 stayed where the potentials put them, and those tagged 2 moved as one body. A threshold shift is the vacuum step of a blank, which is the same stack with a layer of HfO₂, less this stack's. The learned potential is poor for open 4f shells, so it melted Lu in place of Yb, and only the DFT relaxation tells the two apart. There Yb is trivalent, with its 4f electrons held in the core, so their levels are left out of the gap. Our DFT code has no PAW file of Eu, Gd or Yb with 4f in the core, so VASP calculated these cells. The undoped ones are our DFT code's.", "check_against_measurements": "This method missed its check: for six elements, differences between mean shifts were 0.32 V off, where 0.25 was allowed and predicting no change gives 0.44. That supports a large change's direction, and not its size. The other quantities are unchecked. Measured with Ti alone, in other stacks: about +0.25 V for 1 nm of its oxide (Maeng et al., Applied Physics Letters 96, 082905, 2010). No measured shift was compared for Yb.", "limits": "There is no silicon channel, gate metal or fixed charge, and the layer was put at the interface by hand. The potentials have no explicit long-range electrostatics. PET-MAD's energies favour large dipoles more than r²SCAN's do, so it probably exaggerates differences between layers. The slab's free faces can set its gap. The melt's height is fixed by an assumed volume for each oxide, which the added thickness mostly repeats.", "note": "This is one small glass. Its step scatters from glass to glass by 0.6 to 1.2 V, depending on the layer, so only the mean of many is a prediction. A state's shares are of its weight inside VASP's PAW spheres, and another division would give other shares.", "zero_of_the_shifts": "The blank only adds HfO₂ to HfO₂, which should shift nothing, yet its vacuum step lies 0.26 ± 0.05 V from that of the stack with no layer, for an unknown cause. So the zero of these shifts is unsure by about that much, and those from the blank were mostly more negative than the measured ones. This layer's mean shift is negative from the blank and positive from the stack with no layer, so the calculation doesn't show which way it moves a threshold.", "threshold_shift_of_all_cells_V": {"mean": -0.137, "standard_error": 0.068, "cells": 126, "mean_from_the_stack_with_no_layer": 0.123}, "r2SCAN": {"vacuum_step_hafnia_less_silica_eV": -1.757, "slab_gap_eV": 3.37, "highest_filled_state_shares": {"O": 0.92, "Si": 0.0, "Hf": 0.05, "Yb": 0.03, "Ti": 0.0}, "lowest_empty_state_shares": {"O": 0.12, "Si": 0.0, "Hf": 0.02, "Yb": 0.03, "Ti": 0.82}, "threshold_shift_V": 0.788, "largest_force_left_eV_per_angstrom": 0.155, "dopants": {"Ti": {"effective_coordination_number": 3.97, "oxygen_bond_angstrom": 1.842, "share_of_its_oxygens_on_Si": 0.12, "share_of_its_oxygens_on_Hf": 0.62}, "Yb": {"effective_coordination_number": 5.17, "oxygen_bond_angstrom": 2.191, "share_of_its_oxygens_on_Si": 0.44, "share_of_its_oxygens_on_Hf": 0.6}}, "Si_O_Si_bridges": 41, "oxygens_on_one_Si": 14, "O_O_bonds": 0}, "structure_from_the_learned_potentials": {"cell_angstrom": [10.5, 10.5, 29.0], "elements": "O O O Si O O Si O O Si Si Si O O Si Si O Si O Si O Si Si Si O O Si O Si O O O Si Si O O Si O O Si O O Si O O O O O O O O O O Si O Si Si O O Si O O O O O O O O Si O O O O Hf Hf O O O O O O O O Hf Hf O O Hf O O O Hf O O O O Hf Hf O O O O Hf O Hf O O O Hf O Hf Hf O O O O O Hf Hf Hf O O O Hf Hf O O Hf O Hf O O O Hf O Hf O O O O Hf O Hf O O O O O O O Yb Yb O O O Yb Ti O Yb Yb Yb O Ti O O", "tags": "011011110011110001000010000011011101011110111101000011001110011110001010212112212221211212111111112222111222212212111221122122111222221121122211111111111111111111111", "positions_angstrom": [[9.99, 1.163, 5.309], [6.713, 1.21, 10.823], [6.37, 0.012, 13.156], [6.334, 0.602, 7.099], [0.02, 8.41, 9.218], [8.051, 6.074, 12.405], [7.359, 4.746, 11.882], [0.511, 9.335, 11.499], [8.33, 4.993, 7.802], [7.31, 4.896, 9.066], [10.476, 1.673, 9.178], [4.28, 8.671, 9.866], [8.406, 9.7, 10.74], [0.448, 2.803, 10.171], [10.016, 8.405, 7.69], [2.273, 7.023, 6.919], [2.165, 5.665, 6.021], [5.174, 5.925, 10.563], [5.89, 4.426, 8.385], [10.462, 2.546, 6.098], [2.137, 4.033, 8.09], [7.879, 7.685, 5.876], [3.233, 2.104, 13.09], [8.198, 4.75, 6.185], [9.816, 9.944, 7.189], [5.176, 10.099, 6.547], [4.969, 8.501, 6.769], [7.59, 0.715, 6.08], [5.59, 0.541, 11.778], [6.592, 6.217, 9.764], [8.616, 7.689, 7.313], [4.65, 1.766, 12.285], [1.076, 3.692, 11.35], [9.521, 9.869, 11.975], [2.608, 6.528, 8.444], [7.855, 4.16, 10.408], [9.007, 10.452, 5.864], [2.299, 2.823, 11.989], [4.034, 4.979, 9.92], [7.751, 0.421, 9.864], [5.115, 7.378, 16.699], [3.49, 7.952, 6.324], [4.613, 8.233, 15.369], [9.037, 8.984, 13.279], [8.913, 1.421, 9.448], [3.615, 3.288, 14.222], [8.546, 9.016, 5.112], [0.012, 4.018, 12.478], [6.987, 0.029, 8.464], [0.841, 7.789, 6.968], [8.214, 6.169, 5.342], [1.482, 3.083, 5.737], [4.527, 7.377, 10.818], [2.047, 7.213, 16.448], [6.249, 7.796, 6.031], [5.566, 3.624, 6.986], [2.566, 5.12, 9.256], [9.641, 0.904, 12.366], [0.925, 0.376, 9.368], [2.477, 4.132, 6.506], [10.492, 2.224, 7.681], [8.146, 5.124, 17.601], [4.912, 9.902, 10.781], [2.669, 8.992, 9.776], [9.1, 6.976, 15.236], [5.664, 2.043, 7.299], [4.088, 3.887, 6.358], [4.992, 8.235, 8.358], [1.092, 9.388, 9.984], [6.736, 4.058, 5.938], [1.582, 5.023, 10.527], [9.41, 3.754, 5.755], [3.474, 0.426, 21.874], [8.324, 0.592, 19.565], [2.061, 5.682, 22.359], [1.356, 2.291, 15.448], [10.138, 0.045, 19.219], [8.682, 2.184, 23.839], [8.684, 9.18, 23.84], [2.422, 5.598, 20.256], [0.946, 0.433, 22.074], [6.197, 3.934, 22.074], [0.624, 9.184, 23.886], [2.695, 3.64, 16.288], [9.978, 0.432, 23.466], [10.104, 4.678, 19.625], [10.197, 7.749, 19.036], [2.062, 9.182, 22.359], [8.769, 0.968, 15.035], [8.683, 5.684, 23.841], [2.788, 0.729, 13.766], [8.31, 3.948, 19.468], [7.536, 2.255, 20.337], [2.193, 9.146, 20.214], [7.617, 9.225, 20.182], [2.466, 7.545, 18.017], [10.149, 2.083, 16.58], [6.066, 9.099, 17.686], [8.725, 7.427, 21.882], [3.432, 9.18, 23.832], [8.726, 0.428, 21.883], [0.623, 2.183, 23.887], [0.85, 9.258, 18.353], [4.95, 4.326, 16.402], [1.375, 3.913, 19.458], [6.198, 0.435, 22.074], [3.472, 3.93, 21.876], [0.944, 3.932, 22.071], [4.725, 7.432, 23.461], [7.552, 5.694, 20.277], [7.314, 9.184, 22.367], [2.06, 2.184, 22.359], [6.833, 0.413, 18.081], [5.871, 2.183, 23.887], [0.288, 0.087, 16.592], [4.902, 9.775, 15.971], [8.872, 2.305, 18.194], [4.725, 0.432, 23.459], [9.978, 3.932, 23.465], [6.089, 5.685, 17.464], [2.052, 2.136, 20.234], [0.947, 7.432, 22.073], [6.199, 7.434, 22.076], [4.459, 4.096, 19.878], [4.725, 3.932, 23.46], [5.872, 5.682, 23.888], [4.672, 9.159, 19.198], [3.481, 7.462, 19.716], [0.688, 8.116, 16.462], [7.312, 2.184, 22.366], [3.43, 2.181, 23.83], [3.432, 5.684, 23.831], [0.625, 5.681, 23.886], [9.978, 7.432, 23.465], [9.381, 3.668, 15.417], [8.465, 7.434, 19.743], [3.474, 7.428, 21.874], [4.677, 2.007, 19.549], [3.212, 4.015, 18.408], [8.723, 3.931, 21.883], [7.313, 5.683, 22.368], [5.872, 9.185, 23.887], [3.365, 0.488, 19.71], [6.183, 3.962, 18.73], [3.71, 1.929, 16.719], [7.461, 9.287, 15.789], [2.111, 5.652, 16.128], [0.949, 3.323, 17.611], [2.485, 10.491, 18.038], [7.198, 7.516, 18.128], [5.619, 2.23, 17.493], [7.477, 7.457, 13.791], [6.959, 5.486, 15.279], [7.42, 3.542, 12.989], [4.895, 6.074, 19.223], [9.323, 2.641, 13.393], [8.686, 5.331, 15.849], [6.285, 1.977, 15.397], [2.568, 0.416, 15.821], [9.605, 9.174, 15.367], [5.676, 3.812, 14.38], [5.391, 7.777, 14.08], [7.006, 0.377, 14.862], [2.973, 8.132, 15.408], [5.704, 5.087, 11.895]]}, "structure_after_r2SCAN": {"cell_angstrom": [10.5, 10.5, 29.0], "elements": "O O O Si O O Si O O Si Si Si O O Si Si O Si O Si O Si Si Si O O Si O Si O O O Si Si O O Si O O Si O O Si O O O O O O O O O O Si O Si Si O O Si O O O O O O O O Si O O O O Hf Hf O O O O O O O O Hf Hf O O Hf O O O Hf O O O O Hf Hf O O O O Hf O Hf O O O Hf O Hf Hf O O O O O Hf Hf Hf O O O Hf Hf O O Hf O Hf O O O Hf O Hf O O O O Hf O Hf O O O O O O O Yb Yb O O O Yb Ti O Yb Yb Yb O Ti O O", "tags": "011011110011110001000010000011011101011110111101000011001110011110001010212112212221211212111111112222111222212212111221122122111222221121122211111111111111111111111", "positions_angstrom": [[9.99, 1.163, 5.309], [6.732, 1.203, 10.788], [6.29, -0.108, 13.012], [6.334, 0.602, 7.099], [0.015, 8.415, 9.209], [8.092, 5.982, 12.358], [7.384, 4.667, 11.839], [0.488, 9.232, 11.492], [8.33, 4.993, 7.802], [7.31, 4.896, 9.066], [10.459, 1.679, 9.177], [4.261, 8.657, 9.837], [8.372, 9.612, 10.642], [0.293, 2.889, 10.133], [10.016, 8.405, 7.69], [2.273, 7.023, 6.919], [2.165, 5.665, 6.021], [5.168, 5.915, 10.559], [5.89, 4.426, 8.385], [10.462, 2.546, 6.098], [2.137, 4.033, 8.09], [7.879, 7.685, 5.876], [3.161, 2.052, 12.838], [8.198, 4.75, 6.185], [9.816, 9.944, 7.189], [5.176, 10.099, 6.547], [4.969, 8.501, 6.769], [7.59, 0.715, 6.08], [5.564, 0.541, 11.676], [6.598, 6.207, 9.781], [8.616, 7.689, 7.313], [4.694, 1.819, 12.216], [1.067, 3.706, 11.268], [9.47, 9.749, 11.881], [2.608, 6.528, 8.444], [7.852, 4.105, 10.364], [9.007, 10.452, 5.864], [2.322, 2.738, 11.654], [4.024, 4.97, 9.932], [7.756, 0.392, 9.836], [4.87, 7.277, 16.385], [3.49, 7.952, 6.324], [4.383, 8.154, 15.063], [8.901, 8.851, 13.126], [8.912, 1.378, 9.415], [3.4, 3.254, 13.966], [8.546, 9.016, 5.112], [0.127, 3.979, 12.513], [6.987, 0.029, 8.464], [0.841, 7.789, 6.968], [8.214, 6.169, 5.342], [1.482, 3.083, 5.737], [4.536, 7.376, 10.806], [1.844, 7.1, 16.1], [6.249, 7.796, 6.031], [5.566, 3.624, 6.986], [2.562, 5.124, 9.248], [9.604, 0.784, 12.269], [0.924, 0.4, 9.443], [2.477, 4.132, 6.506], [10.492, 2.224, 7.681], [7.888, 5.024, 17.298], [4.865, 9.934, 10.691], [2.651, 8.965, 9.753], [8.873, 6.892, 15.076], [5.664, 2.043, 7.299], [4.088, 3.887, 6.358], [4.992, 8.235, 8.358], [1.088, 9.376, 9.988], [6.736, 4.058, 5.938], [1.552, 5.065, 10.498], [9.41, 3.754, 5.755], [3.212, 0.331, 21.468], [8.071, 0.493, 19.19], [1.799, 5.588, 21.953], [1.088, 2.162, 15.074], [9.865, -0.102, 18.824], [8.42, 2.089, 23.433], [8.422, 9.085, 23.434], [2.136, 5.537, 19.879], [0.684, 0.338, 21.668], [5.935, 3.84, 21.668], [0.362, 9.089, 23.48], [2.469, 3.538, 15.931], [9.716, 0.338, 23.06], [9.869, 4.545, 19.232], [9.931, 7.642, 18.635], [1.8, 9.088, 21.953], [8.614, 0.872, 14.874], [8.421, 5.59, 23.435], [2.737, 0.647, 13.451], [8.068, 3.838, 19.118], [7.259, 2.146, 19.958], [1.925, 9.04, 19.836], [7.358, 9.121, 19.79], [2.269, 7.426, 17.664], [9.969, 1.943, 16.339], [5.828, 8.998, 17.373], [8.463, 7.332, 21.476], [3.17, 9.086, 23.426], [8.464, 0.333, 21.477], [0.361, 2.089, 23.481], [0.644, 9.132, 18.026], [4.73, 4.21, 16.071], [1.156, 3.831, 19.096], [5.936, 0.34, 21.668], [3.21, 3.835, 21.47], [0.682, 3.838, 21.665], [4.463, 7.338, 23.055], [7.309, 5.594, 19.905], [7.052, 9.089, 21.961], [1.798, 2.089, 21.952], [6.594, 0.326, 17.705], [5.609, 2.088, 23.481], [0.14, -0.03, 16.296], [4.659, 9.678, 15.709], [8.68, 2.193, 17.915], [4.463, 0.337, 23.053], [9.716, 3.837, 23.059], [5.845, 5.584, 17.123], [1.802, 2.039, 19.854], [0.685, 7.337, 21.667], [5.936, 7.34, 21.67], [4.249, 3.975, 19.521], [4.463, 3.838, 23.054], [5.61, 5.588, 23.482], [4.431, 9.065, 18.889], [3.261, 7.349, 19.346], [0.497, 8.0, 16.145], [7.05, 2.089, 21.96], [3.168, 2.086, 23.423], [3.17, 5.589, 23.425], [0.363, 5.587, 23.48], [9.715, 7.337, 23.059], [9.198, 3.544, 15.253], [8.209, 7.328, 19.354], [3.212, 7.334, 21.468], [4.427, 1.896, 19.186], [3.005, 3.92, 18.064], [8.46, 3.836, 21.477], [7.051, 5.589, 21.962], [5.61, 9.09, 23.481], [3.14, 0.373, 19.337], [5.947, 3.858, 18.382], [3.444, 1.83, 16.374], [7.243, 9.153, 15.568], [1.909, 5.539, 15.778], [0.775, 3.199, 17.272], [2.286, 10.354, 17.682], [6.919, 7.393, 17.794], [5.348, 2.151, 17.141], [7.271, 7.38, 13.612], [6.714, 5.429, 14.988], [7.434, 3.438, 12.9], [4.648, 5.96, 18.888], [9.382, 2.547, 13.27], [8.457, 5.212, 15.562], [6.086, 1.92, 15.122], [2.327, 0.299, 15.475], [9.394, 9.054, 15.18], [5.506, 3.725, 14.05], [5.182, 7.726, 13.781], [6.857, 0.317, 14.704], [2.749, 8.042, 15.064], [5.712, 5.048, 11.889]]}, "run_times": ["melt and quench of 2 cells with the learned potential PET-MAD, 64 runs (165 atoms): 2,220 to 6,643 s each on 4 vCPUs (AMD EPYC, Intel Xeon).", "r²SCAN relaxation in VASP, 127 runs (165 atoms): 1,233 to 15,288 s each on 16 vCPUs (AMD EPYC, Intel Xeon).", "HSE06 single point in VASP, 4 runs (165 atoms): 1,239 to 1,842 s each on 16 vCPUs (AMD EPYC, Intel Xeon)."]}